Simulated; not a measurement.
{"title": "Co-reactant's ligand exchange, on α-cristobalite SiO₂(101) with 4.9 single silanols per nm²: first AlMe₃ monomer binds at O–H and loses Me as CH₄; and in this step iPrOH replaces the grafted group's Me with OiPr, releasing CH₄", "sort": "co-reactant's ligand exchange", "process": "Steps of this sort occur in a co-reactant's half-cycle of atomic layer deposition. These molecules and this surface are one of many combinations that were calculated for comparison, and need not be a working process.", "equation": "O–AlMe₂* + iPrOH → O–AlMe(OiPr)* + CH₄", "notation": "A star marks what is bound to the surface. The atoms before a grafted atom count the surface's hydrogens that its ligands have taken, and it may be bonded to more. Me is methyl.", "surface": "α-cristobalite SiO₂(101) with 4.9 single silanols per nm², carrying the product of O–H* + AlMe₃ → O–AlMe₂* + CH₄. Its Al atom is bonded to one O and one OH of the face's own", "molecules": ["AlMe₃, trimethylaluminium (TMA)", "iPrOH, isopropanol", "CH₄, methane"], "series": [{"series": "on α-cristobalite SiO₂(101) with 4.9 single silanols per nm²: first MMe₃ binds at O–H and loses Me as CH₄; and in this step iPrOH replaces the grafted group's Me with OiPr, releasing CH₄", "what_changes": "the central atom M", "here": "Al"}, {"series": "on α-cristobalite SiO₂(101) with 4.9 single silanols per nm²: first AlL₃ binds at O–H and loses L as HL; and in this step iPrOH replaces the grafted group's L with OiPr, releasing HL", "what_changes": "the ligand L", "here": "Me"}, {"series": "on α-cristobalite SiO₂(101) with 4.9 single silanols per nm²: first a precursor of Al binds at O–H and loses Me as CH₄; and in this step iPrOH replaces the grafted group's Me with OiPr, releasing CH₄", "what_changes": "the rest of the precursor", "here": "AlMe₃ monomer"}, {"series": "on α-cristobalite SiO₂(101) with 4.9 single silanols per nm²: first AlMe₃ monomer binds at O–H and loses Me as CH₄; and in this step HY replaces the grafted group's Me with Y, releasing CH₄", "what_changes": "the molecule HY", "here": "iPrOH"}], "method": {"slab": "The slab was cut from the bulk crystal, with two sheets of tetrahedra. Its lowest layers are held at the bulk's places, and their cut bonds are capped with H. Its top was annealed with the learned potential PET-MAD-S 1.6, and r²SCAN+rVV10 then chose among several forms. The cell has r²SCAN+rVV10's own lattice constants. For this record DFT relaxed all but the 40 held atoms of the slab's 120 (AlSi₃₂C₂H₂₁O₆₄), in a periodic cell of 12.86 by 12.86 Å at 99° (1.63 nm²) that is 25 Å high. Any DFT that went into making the slab beforehand, as for its lattice constants, was done in our DFT code, another plane-wave PAW code.", "dft": "Plane-wave PAW DFT in VASP 6.6.1, with a cutoff of 500 eV, the Γ point alone, Gaussian smearing of 0.01 eV and a dipole correction. Each gas is one molecule in a box, at the same cutoff. The PAW datasets are VASP's Al, C_GW_new, H_GW, O_GW_new and Si, whose projectors are applied in real space on slabs. Structures were converged on r²SCAN+rVV10's own forces, to 0.03 eV/Å unless a doubt says otherwise, by our optimiser, in which a learned potential only chooses the next point. Each energy is then a single point from a fresh start, with its total moment held at a whole number. Where a closed shell on a slab had orbitals that polarise easily, or a narrow gap, a start with opposed moments was tried too, and a triplet if that won, if the gap was narrow or, in r²SCAN+rVV10, if one atom had filled and empty levels close together. A molecule with a small gap was tried at other total moments. Other methods began from r²SCAN+rVV10's moments, and on a slab kept an open shell's total. The lowest state is given, and that search can miss a lower one. The values in HSE06-D3(BJ), rev-vdW-DF2 and RPBE are such single points on r²SCAN+rVV10's structures, and not those methods' own minima or saddles. RPBE has no dispersion term, so can put a state that dispersion binds, as it does a large adsorbed molecule, far too high. Short launches in RPBE start each run, seed its spins, and print the charges of r²SCAN+rVV10's orbitals, which they then hold still. Their energies and forces, of which VASP can warn, aren't used.", "search": "Paths were searched with the potential PET-MAD (PET-MAD-S 1.6, learned from r²SCAN without spin), with D3(BJ) added. From 6 choices of reacting atoms it relaxed 224 poses with the bonds half made, tried to climb from 32 of them to saddles, and drove the bonds from 20 other starts, and found 40 paths, repeats included. The choices were of these sorts: at the grafted Al, with the molecule's hydrogen going straight to the Me; at the grafted Al, with the molecule's proton passed on by an OH bonded to one Si; at the grafted Al, with the molecule's proton passed on by an OH bonded to one Al and one Si. A second learned potential made 192 further searches for saddles and relaxed 200 poses of the adsorbed gas. 10 of the lowest paths were then tried in DFT. The record gives one that runs downhill from the gas if there is one, and otherwise the lowest, preferring those without side reactions. Each saddle has a negative curvature in DFT, and was followed down on both sides. A lower path, or another reaction altogether, may exist. Any barrier between the gas and the path's start wasn't searched for in DFT.", "clusters": "A value “on a cluster” is the slab's in HSE06-D3(BJ), plus the named method's less HSE06-D3(BJ)'s on C5H23AlO4Si2, which is cut from each structure around the reacting atoms, with H on its 7 cut bonds. A gas is its own cluster. Those runs are PySCF's, all-electron and scalar-relativistic (X2C), with density fitting and no counterpoise correction. The functionals are in x2c-TZVPPall with added diffuse functions, and the VV10 and rVV10 terms are evaluated on densities that were converged without them. Whatever the cluster leaves out, such as most of a molecule's binding by dispersion, stays the hybrid's. As a test of the cut, the change from r²SCAN+rVV10 to HSE06-D3(BJ) in the barrier differs by 0.02 eV between cluster and slab, or 3% of that value. In six other cases, ωB97M-V's values on a cluster lay a mean 0.07 eV (6%) from its values on the whole slab in our DFT code, mostly binding more, and 0.19 eV (25%) for one adsorption.", "zero_point_terms": "They are harmonic, from the vibrations of 19 atoms at and around the reacting bonds, with all the others held. Each is for r²SCAN+rVV10's own states, and needn't suit a method whose value is between others. None is given for a value whose free molecule isn't wholly among those atoms. DFT's are from central differences of 0.03 Å, which soften the turning of an X–H, so that a free H₂'s or HF's reads up to about 200i cm⁻¹. "}, "known_errors": ["This sort of step missed our check against measurements. Against 4 measured apparent activation energies, of silanes with silica's OH and of water with Al–CH₃, with zero-point terms added, r²SCAN+rVV10 was off by 0.27 eV on average (31% of their mean size), and too low in 2. On the same structures the error was 0.26 eV (30%) in HSE06-D3(BJ), 0.28 eV (33%) in rev-vdW-DF2, 0.48 eV (56%) in RPBE. Of 5 differences over 0.3 eV between those cases, r²SCAN+rVV10 had the right sign in 3, and was off by 0.45 eV (55%) on average. One reference was measured in supercritical CO₂, and one is our slope through two measured rates. No barrier of a metal precursor, or on a nitride, was checked. As a rough test of energies, one molecule's ligand exchanges in r²SCAN+rVV10 released this share of a whole cycle's measured heat, which includes the film's condensation: 72% for Al₂O₃. These checks, and any counts of repeated searches, are from calculations in our DFT code, another code. On our DFT code's structures for 81 cases, VASP's barriers and energies differed from that code's by a mean 0.016 eV in r²SCAN+rVV10 (1.4% of their mean size), by 0.009 eV or less in HSE06-D3(BJ) and RPBE (under 1%), and by 0.031 eV in rev-vdW-DF2 (3%). In the 38 quickest of 64 cases that were repeated whole, r²SCAN+rVV10's values differed by a median 0.013 eV (1%). But three of those searches ended with another path or site, and had values up to fourfold, or 1.5 eV, apart.", "In 97 random steps of this kind, searched with one potential, a second search with twice the tries found a path more than 0.1 eV lower, or one with no barrier, in 16, where barriers averaged 0.9 eV. Three slower ones hadn't ended, and neither search can find a mechanism that wasn't among its routes.", "In our DFT code, a finer k-mesh moved barriers and reaction energies by under 0.01 eV on average (under 1%), and by 0.17 eV at most.", "Energies are electronic ones, extrapolated to no smearing, with no zero-point, thermal or entropy terms and no spin–orbit coupling. They hold for this slab and coverage, and the slab's size wasn't varied for this case."], "reacting_bonds": {"site_and_mechanism": "at the grafted Al, with the molecule's proton passed on by an OH bonded to one Si", "bonds_to_form": ["Al112–O124", "H132–O106", "H109–C113"], "bonds_to_break": ["O124–H132", "O106–H109", "Al112–C113"]}, "outcome": "One saddle was found on the path.", "values": [{"quantity": "barrier", "definition": "The energy of the saddle less that of the adsorbed complex. The path itself starts 0.33 eV above the latter, and no barrier between those two was calculated.", "eV": {"r²SCAN+rVV10": 0.84, "HSE06-D3(BJ)": 0.94, "rev-vdW-DF2": 0.82, "RPBE": 0.76, "ωB97M-V on a cluster": 1.04}, "agreement": "The slab's 3 methods with dispersion span 0.12 eV, or 14% of r²SCAN+rVV10's value.", "zero_point_term_to_add_eV": {"r²SCAN+rVV10": -0.13}}, {"quantity": "saddle's energy from the gas", "definition": "The energy of the saddle less that of the reactants apart. It's negative where the saddle lies below the gas's level.", "eV": {"r²SCAN+rVV10": -0.3, "HSE06-D3(BJ)": -0.16, "rev-vdW-DF2": -0.25, "RPBE": 0.44, "ωB97M-V on a cluster": -0.02}, "agreement": "The slab's 3 methods with dispersion agree on the sign, and span 0.14 eV, or 47% of r²SCAN+rVV10's value. RPBE, without dispersion, has the opposite sign to r²SCAN+rVV10."}, {"quantity": "reverse barrier", "definition": "The energy of the saddle less that of the path's end.", "eV": {"r²SCAN+rVV10": 1.12, "HSE06-D3(BJ)": 1.18, "rev-vdW-DF2": 1.1, "RPBE": 1.34, "ωB97M-V on a cluster": 1.37}, "agreement": "The slab's 3 methods with dispersion span 0.08 eV, or 7% of r²SCAN+rVV10's value.", "zero_point_term_to_add_eV": {"r²SCAN+rVV10": -0.12}}, {"quantity": "adsorption energy", "definition": "The energy of the adsorbed complex less that of the reactants apart. It's negative where the gas binds, before it reacts. Only places near the reacting sites were searched.", "eV": {"r²SCAN+rVV10": -1.14, "HSE06-D3(BJ)": -1.1, "rev-vdW-DF2": -1.08, "RPBE": -0.33, "ωB97M-V on a cluster": -1.06}, "agreement": "The slab's 3 methods with dispersion agree on the sign, and span 0.06 eV, or 5% of r²SCAN+rVV10's value. RPBE, without dispersion, has the same sign as r²SCAN+rVV10."}, {"quantity": "reaction energy", "definition": "The energy of the products apart less that of the reactants apart. It's negative where the step releases energy. The surface after was relaxed from this path's end, and may not be in its lowest form.", "eV": {"r²SCAN+rVV10": -1.1, "HSE06-D3(BJ)": -1.07, "rev-vdW-DF2": -1.12, "RPBE": -1.06, "ωB97M-V on a cluster": -1.1}, "agreement": "The slab's 3 methods with dispersion agree on the sign, and span 0.05 eV, or 5% of r²SCAN+rVV10's value. RPBE, without dispersion, has the same sign as r²SCAN+rVV10."}, {"quantity": "reaction energy to the lowest product found", "definition": "The same equation's energy, to the lowest product of a separate search over sites and conformers, which a learned potential proposed and DFT relaxed. No path to that product was calculated. This case's series take this value. Its route or site, before it relaxed: at the grafted Al, with the molecule's hydrogen going straight to the Me. In it Al112 is bonded to O98, O124, C117 and O105; O124 is bonded to C122 and Al112.", "eV": {"r²SCAN+rVV10": -2.05, "HSE06-D3(BJ)": -1.94, "rev-vdW-DF2": -2.0, "RPBE": -1.61}, "agreement": "The slab's 3 methods with dispersion agree on the sign, and span 0.11 eV, or 5% of r²SCAN+rVV10's value. RPBE, without dispersion, has the same sign as r²SCAN+rVV10."}, {"quantity": "reaction energy before anything leaves", "definition": "The energy of the path's end less that of the reactants apart.", "eV": {"r²SCAN+rVV10": -1.42, "HSE06-D3(BJ)": -1.34, "rev-vdW-DF2": -1.36, "RPBE": -0.9, "ωB97M-V on a cluster": -1.39}, "agreement": "The slab's 3 methods with dispersion agree on the sign, and span 0.08 eV, or 6% of r²SCAN+rVV10's value. RPBE, without dispersion, has the same sign as r²SCAN+rVV10."}, {"quantity": "desorption energy of what leaves", "definition": "The energy of the products apart less that of the path's end. It includes the surface's relaxation afterwards, and no barrier to it was searched for.", "eV": {"r²SCAN+rVV10": 0.32, "HSE06-D3(BJ)": 0.27, "rev-vdW-DF2": 0.23, "RPBE": -0.16, "ωB97M-V on a cluster": 0.29}, "agreement": "The slab's 3 methods with dispersion agree on the sign, and span 0.09 eV, or 28% of r²SCAN+rVV10's value. RPBE, without dispersion, has the opposite sign to r²SCAN+rVV10.", "zero_point_term_to_add_eV": {"r²SCAN+rVV10": -0.04}}], "rate_constants": {"about": "log₁₀ of rates in s⁻¹ over one saddle at one site, by harmonic transition-state theory. Each takes its method's energies, and r²SCAN+rVV10's quantum vibrations of the atoms that the zero-point terms cover, with those under 50 cm⁻¹ raised to that. The spread is that of the methods with dispersion. It isn't the whole error, since tunnelling, other paths, anharmonic motion and the other atoms' entropy are left out. None is given where a barrier is too low for the theory, or from a molecule that the method binds by under 3kT. They haven't been checked against measurements, and aren't rates of growth or etching.", "tables": [{"of": "From the adsorbed complex over the saddle. The molecule can desorb instead, so this doesn't rank gases by how readily they react.", "rates": [{"celsius": 100, "log10_per_second": {"r²SCAN+rVV10": 3.1, "HSE06-D3(BJ)": 1.8, "rev-vdW-DF2": 3.3, "RPBE": 4.2, "ωB97M-V on a cluster": 0.4}, "spread_in_decades": 2.9}, {"celsius": 200, "log10_per_second": {"r²SCAN+rVV10": 5.2, "HSE06-D3(BJ)": 4.1, "rev-vdW-DF2": 5.3, "RPBE": 6.0, "ωB97M-V on a cluster": 3.1}, "spread_in_decades": 2.2}, {"celsius": 300, "log10_per_second": {"r²SCAN+rVV10": 6.5, "HSE06-D3(BJ)": 5.6, "rev-vdW-DF2": 6.6, "RPBE": 7.2, "ωB97M-V on a cluster": 4.8}, "spread_in_decades": 1.8}, {"celsius": 400, "log10_per_second": {"r²SCAN+rVV10": 7.4, "HSE06-D3(BJ)": 6.7, "rev-vdW-DF2": 7.6, "RPBE": 8.0, "ωB97M-V on a cluster": 6.0}, "spread_in_decades": 1.6}]}, {"of": "Backwards from the path's end over the saddle. The molecule can desorb instead, so this doesn't rank gases by how readily they react.", "rates": [{"celsius": 100, "log10_per_second": {"r²SCAN+rVV10": -2.8, "HSE06-D3(BJ)": -3.5, "rev-vdW-DF2": -2.5, "RPBE": null, "ωB97M-V on a cluster": -6.1}, "spread_in_decades": 3.6}, {"celsius": 200, "log10_per_second": {"r²SCAN+rVV10": -0.1, "HSE06-D3(BJ)": -0.6, "rev-vdW-DF2": 0.1, "RPBE": null, "ωB97M-V on a cluster": -2.7}, "spread_in_decades": 2.8}, {"celsius": 300, "log10_per_second": {"r²SCAN+rVV10": 1.7, "HSE06-D3(BJ)": 1.2, "rev-vdW-DF2": 1.8, "RPBE": null, "ωB97M-V on a cluster": -0.5}, "spread_in_decades": 2.3}, {"celsius": 400, "log10_per_second": {"r²SCAN+rVV10": 2.9, "HSE06-D3(BJ)": 2.5, "rev-vdW-DF2": 3.0, "RPBE": null, "ωB97M-V on a cluster": 1.0}, "spread_in_decades": 2.0}]}]}, "notes": ["HSE06-D3(BJ)'s exact exchange is on VASP's coarser grid (PRECFOCK = Fast). "], "states": {"about": "All of these are r²SCAN+rVV10's, unless a key names another method. An atom's number is its place in the cell, and a bonded neighbour is any atom within about 1.3 times the sum of the covalent radii, which at a saddle can be a mere contact. Energies count from the surface before the step, with any arriving gas far away. An imaginary wavenumber is from DFT's curvature along a direction that the optimiser's model gave, so its size is roughly a lower limit. Stiff vibrations are the harmonic ones above 1300 cm⁻¹, of the atoms around the reacting bonds alone. A slab's gap and edges are those of the whole thin slab at its k-points, surface states and underside included, so they aren't the material's own. Where a molecule has no bound empty level, its LUMO is a state of its box. The dipole is the whole cell's, and is positive where its positive end is on top. Bader's charges are from VASP's smooth valence density, in basins that critic2 found, and in tests lay up to 0.23 e from those of our DFT code (about 6% of Si's, and 10% of H's). ", "in_order": [{"state": "the surface before the step", "is": "a minimum", "lengths_Å": {"H109–C113": 2.29, "O106–H109": 0.97, "Al112–C113": 1.96}, "bonded_neighbours_Å": {"O106": "H109 0.97, Si82 1.62", "H109": "O106 0.97", "Al112": "O98 1.75, O105 1.99, C113 1.96, C117 1.96", "C113": "H114 1.10, H115 1.10, H116 1.10, Al112 1.96"}, "bader_charges_e": {"O106": -1.46, "H109": 0.65, "Al112": 2.37, "C113": -0.65}, "gap_eV": {"r²SCAN+rVV10": 5.11, "HSE06-D3(BJ)": 5.93}, "band_edges_from_the_vacuum_eV": {"r²SCAN+rVV10": {"highest_filled": -6.67, "lowest_empty": -1.56}, "HSE06-D3(BJ)": {"highest_filled": -7.3, "lowest_empty": -1.37}}, "dipole_e_Å": -0.08}, {"state": "the arriving gas", "is": "a molecule of C₃H₈O", "lengths_Å": {"O124–H132": 0.96}, "stiff_vibrations_per_cm": [1335, 1385, 2952, 3783], "bonded_neighbours_Å": {"O124": "H132 0.96, C122 1.43", "H132": "O124 0.96"}, "bader_charges_e": {"O124": -1.18, "H132": 0.61}, "homo_lumo_gap_eV": {"r²SCAN+rVV10": 6.25, "HSE06-D3(BJ)": 6.87}}, {"state": "the adsorbed complex", "is": "a minimum off the path, the lowest that was found with the gas whole, which may lie at another site", "energy_eV": -1.14, "lengths_Å": {"O124–H132": 0.97, "O124–H102": 1.45, "H132–O107": 2.03}, "bonded_neighbours_Å": {"H102": "O105 1.05", "O107": "H110 0.96, Si83 1.63", "O124": "H132 0.97, C122 1.45", "H132": "O124 0.97"}, "bader_charges_e": {"H102": 0.69, "O107": -1.48, "O124": -1.24, "H132": 0.7, "sum over the atoms from the gas": 0.07}, "gap_eV": {"r²SCAN+rVV10": 4.96, "HSE06-D3(BJ)": 5.78}, "dipole_e_Å": 0.19}, {"state": "the path's start", "is": "a minimum", "energy_eV": -0.81, "lengths_Å": {"Al112–O124": 1.97, "H132–O106": 1.65, "H109–C113": 2.59, "O124–H132": 1.0, "O106–H109": 0.97, "Al112–C113": 1.97}, "other_bonds_since_the_reactants": "O105–Al112 parted"}, {"state": "the saddle", "is": "a saddle", "energy_eV": -0.3, "lengths_Å": {"Al112–O124": 1.89, "H132–O106": 1.33, "H109–C113": 1.4, "O124–H132": 1.1, "O106–H109": 1.24, "Al112–C113": 2.08}, "angles_deg": {"H132–O124–Al112": 98, "C113–Al112–O124": 102, "O124–H132–O106": 158, "H109–O106–H132": 86, "O106–H109–C113": 169, "Al112–C113–H109": 75}, "imaginary_wavenumber_per_cm": 1136, "bonded_neighbours_Å": {"O106": "H109 1.24, Si82 1.61", "H109": "O106 1.24, C113 1.40", "Al112": "O98 1.71, O124 1.89, C117 1.94, C113 2.08", "C113": "H115 1.09, H116 1.10, H114 1.10, H109 1.40, Al112 2.08", "O124": "H132 1.10, C122 1.48, Al112 1.89", "H132": "O124 1.10"}, "bader_charges_e": {"O106": -1.46, "H109": 0.47, "Al112": 2.4, "C113": -0.7, "O124": -1.32, "H132": 0.67}, "gap_eV": {"r²SCAN+rVV10": 5.78, "HSE06-D3(BJ)": 6.53}, "dipole_e_Å": 0.58, "other_bonds_since_the_reactants": "O105–Al112 parted"}, {"state": "the path's end", "is": "a minimum", "energy_eV": -1.42, "lengths_Å": {"Al112–O124": 1.75, "H132–O106": 0.98, "H109–C113": 1.1, "O124–H132": 1.81, "O106–H109": 2.38, "Al112–C113": 2.58}, "bonded_neighbours_Å": {"O106": "H132 0.98, Si82 1.61", "H109": "C113 1.10", "Al112": "O98 1.69, O124 1.75, C117 1.93", "C113": "H116 1.09, H115 1.09, H114 1.09, H109 1.10", "O124": "C122 1.45, Al112 1.75", "H132": "O106 0.98"}, "bader_charges_e": {"O106": -1.51, "H109": 0.01, "Al112": 2.39, "C113": -0.07, "O124": -1.36, "H132": 0.69}, "gap_eV": {"r²SCAN+rVV10": 6.26, "HSE06-D3(BJ)": 7.08}, "dipole_e_Å": 0.62, "other_bonds_since_the_reactants": "O105–Al112 parted"}, {"state": "the surface after the step", "is": "a minimum", "lengths_Å": {"Al112–O124": 1.73, "H132–O106": 0.97, "O124–H132": 1.91}, "bonded_neighbours_Å": {"O106": "H132 0.97, Si82 1.61", "Al112": "O98 1.68, O124 1.73, C117 1.93", "O124": "C122 1.46, Al112 1.73", "H132": "O106 0.97"}, "bader_charges_e": {"O106": -1.5, "Al112": 2.37, "O124": -1.36, "H132": 0.69}, "gap_eV": {"r²SCAN+rVV10": 6.3, "HSE06-D3(BJ)": 7.22}, "band_edges_from_the_vacuum_eV": {"r²SCAN+rVV10": {"highest_filled": -7.46, "lowest_empty": -1.16}, "HSE06-D3(BJ)": {"highest_filled": -8.26, "lowest_empty": -1.04}}, "dipole_e_Å": 0.53, "other_bonds_since_the_reactants": "O105–Al112 parted"}, {"state": "the leaving gas", "is": "a molecule of CH₄", "lengths_Å": {"H109–C113": 1.09}, "bonded_neighbours_Å": {"H109": "C113 1.09", "C113": "H116 1.09, H114 1.09, H109 1.09, H115 1.09"}, "bader_charges_e": {"H109": 0.01, "C113": 0.01}, "homo_lumo_gap_eV": {"r²SCAN+rVV10": 9.67, "HSE06-D3(BJ)": 10.15}}]}, "structures": {"about": "Positions in Å of the reacting groups and the atoms that hold them, with the vacuum along +z. The slab is periodic in its plane, so two bonded atoms may be printed a cell apart. The minima and saddles are r²SCAN+rVV10's.", "the path's start": "Si82 3.43 2.74 12.76; O98 3.22 -1.38 13.83; O106 3.30 2.12 14.28; H109 4.12 1.76 14.65; Al112 2.93 -1.08 15.51; C113 4.47 -0.17 16.34; H114 5.08 -0.87 16.93; H115 4.22 0.65 17.03; H116 5.17 0.22 15.59; C117 1.95 -2.50 16.43; C121 -0.22 0.30 16.99; C122 1.19 0.84 16.81; C123 1.29 2.34 16.94; O124 1.66 0.43 15.47; H125 -0.92 0.81 16.32; H126 -0.25 -0.77 16.80; H127 -0.54 0.48 18.02; H128 1.86 0.35 17.53; H129 2.32 2.69 16.82; H130 0.66 2.84 16.20; H131 0.94 2.64 17.93; H132 2.19 1.17 15.05", "the saddle": "Si82 3.40 2.74 12.81; O98 3.25 -1.32 13.82; O106 3.24 2.11 14.29; H109 4.04 1.34 14.84; Al112 3.27 -0.63 15.38; C113 4.90 0.63 15.68; H114 5.48 -0.30 15.59; H115 4.81 0.90 16.73; H116 5.60 1.34 15.23; C117 3.23 -1.85 16.89; C121 0.16 0.11 17.14; C122 1.35 0.98 16.80; C123 1.02 2.46 16.79; O124 1.82 0.58 15.46; H125 -0.66 0.29 16.44; H126 0.43 -0.95 17.09; H127 -0.19 0.33 18.14; H128 2.17 0.79 17.50; H129 1.88 3.06 16.47; H130 0.18 2.67 16.13; H131 0.74 2.77 17.80; H132 2.29 1.41 14.91", "the path's end": "Si82 3.43 2.76 12.83; O98 3.13 -1.42 13.82; O106 3.35 2.19 14.33; H109 4.31 0.40 15.58; Al112 2.51 -1.11 15.36; C113 4.73 -0.26 16.34; H114 4.84 -1.29 15.99; H115 4.18 -0.20 17.28; H116 5.74 0.10 16.50; C117 2.18 -2.52 16.64; C121 -0.28 0.24 17.00; C122 1.12 0.79 16.81; C123 1.17 2.30 16.91; O124 1.62 0.39 15.50; H125 -0.97 0.66 16.26; H126 -0.29 -0.85 16.90; H127 -0.66 0.50 18.00; H128 1.78 0.37 17.58; H129 2.18 2.68 16.75; H130 0.51 2.76 16.16; H131 0.82 2.62 17.89; H132 2.60 1.63 14.63"}, "run_times": ["search for the lowest product with the learned potential PET-MAD and D3(BJ), 2 runs (125 to 132 atoms): 561 to 918 s each on 16 vCPUs (AMD EPYC).", "first guesses at the step's saddles with the learned potential PET-MAD and D3(BJ), 2 runs (125 to 132 atoms): 530 to 729 s each on 16 vCPUs (AMD EPYC).", "relaxations with a learned potential, and not DFT, 3 runs (120 to 132 atoms): 43 to 61 s each on one shared H100.", "checks of the proposed structures with the learned potential PET-MAD and D3(BJ), 3 runs (125 to 132 atoms): 36 to 706 s each on 8 vCPUs (AMD EPYC, Intel Xeon).", "search for the step's paths with the learned potential PET-MAD and D3(BJ) (132 atoms): 7,176 s on 16 vCPUs (AMD EPYC).", "searches for saddles and their ends with a learned potential, and not DFT, 3 runs (132 atoms): 24 to 392 s each on one shared H100.", "single points of a molecule or a capped cluster in HSE06-D3(BJ), ωB97M-V, r²SCAN+rVV10, in a triple-zeta basis, in PySCF, 3 runs (5 to 23 atoms): 11 to 255 s each on 8 vCPUs (AMD EPYC).", "single points of a molecule or a capped cluster in HSE06-D3(BJ), ωB97M-V, r²SCAN+rVV10, in a triple-zeta basis, in PySCF, 4 runs (30 to 35 atoms): 244 to 348 s each on 16 vCPUs (AMD EPYC, Intel Xeon)."]}